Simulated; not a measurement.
{"formula": "Ba3CaBi2O9", "space_group": "Immm", "property": "orbital make-up of the electronic states", "method": {"name": "r²SCAN, with Löwdin's projections of the states", "program": "our DFT code", "known_error": "In our tests on 61 crystals, our DFT code and VASP agreed within 0.05 eV on a centre and 1 point on a share nine times in ten, but another choice of orbitals often changes a share by 10 to 60% of itself, and typically moves a centre by 0.1 eV, or by 0.3 for an early metal's d and 0.7 for a metal's p."}, "notes": ["Our DFT code projects the states on free atoms' orbitals, made orthogonal by Löwdin's method, and our own script averages over energy, so counts and shares are approximate.", "A shell's centre is the mean energy of the middle 80% of its filled states, over all its element's atoms, and its marks are the means around their 10% and 90% points. Its count includes its share of the bonds, so a formally empty shell has one too.", "What a shell has below the lowest energy that is counted, as in the 2s bands of N, O and F, is left out, so its count can be short.", "Energies are from the valence-band top, and states are counted down to −12 eV, or −17 for Ba 5p and Bi 6s. A shell may have gaps between its marks, so its centre is a mean and needn't be a level. Weight in a distant band can pull a mark far out, and the centre too.", "The shares of the highest filled and the lowest empty state are means over any states that are degenerate with them. Those within 0.3 eV can differ, since a flatter band nearby can outweigh that state.", "The rest of the states lies in shells that aren't named, such as most elements' outer s, or in no orbital, as between the atoms. Most metals' empty p shells aren't projected on, so their neighbours' counts and shares take in part of that weight.", "The empty d shells of Ba and Ca are projected on for the shares, and not for the counts.", "The d shells of Ba and Ca are wide enough to take in part of the neighbours' states, so their weight in the filled states can be too high.", "These states are calculated without spin–orbit coupling, which would split Ba 5p and Bi 6p."], "values": {"filled_shells": {"Ba 5p": {"electrons_per_atom": 5.9, "centre_eV": -10.8, "lower_mark_eV": -11.0, "upper_mark_eV": -10.6}, "Bi 6s": {"electrons_per_atom": 0.9, "centre_eV": -8.42, "lower_mark_eV": -9.9, "upper_mark_eV": -6.7}, "Bi 6p": {"electrons_per_atom": 1.1, "centre_eV": -3.72, "lower_mark_eV": -5.9, "upper_mark_eV": -2.1}, "O 2p": {"electrons_per_atom": 5.2, "centre_eV": -1.53, "lower_mark_eV": -4.2, "upper_mark_eV": -0.4}}, "shares_within_0.3_eV_of_the_valence_band_top_percent": {"O 2p": 96, "Ba 5d": 2, "the rest": 2}, "shares_within_0.3_eV_of_the_conduction_band_bottom_percent": {"O 2p": 57, "Bi 6s": 25, "Bi 6p": 3, "Ca 3d": 1, "the rest": 14}, "shares_of_the_highest_filled_state_percent": {"O 2p": 98, "the rest": 1}, "shares_of_the_lowest_empty_state_percent": {"O 2p": 55, "Bi 6s": 24, "Bi 6p": 2, "the rest": 19}}, "structure": {"cell": {"a": 6.078, "b": 8.56, "c": 18.268}, "sites": [["Ba", "4g", 0, 0.2411, 0], ["Ba", "8l", 0, 0.2528, 0.3316], ["Ca", "4i", 0, 0, 0.1666], ["Bi", "2b", 0, 0.5, 0.5], ["Bi", "2c", 0.5, 0.5, 0], ["Bi", "4j", 0.5, 0, 0.3332], ["O", "4h", 0, 0.2444, 0.5], ["O", "8l", 0, 0.2631, 0.1591], ["O", "8m", 0.2452, 0, 0.4193], ["O", "8m", 0.2555, 0, 0.2555], ["O", "8m", 0.2624, 0, 0.0793]], "relaxed_in": "r²SCAN", "starting_structure": "a calculated one from the Materials Project"}, "ground_state": {"method": "r²SCAN", "program": "our DFT code", "energy_above_hull_meV_per_atom": 0, "magnetic_order": "none"}, "notes_on_the_results": {"notes": ["The highest energy at which Ba 5p holds most of the states is −10.57 eV, and the next band begins 0.45 eV above that.", "The remaining notes are on the crystal's structure and ground state.", "At its size, the gap in r²SCAN is typically 20 to 40% too narrow, by our tests, and can be under half the real one."]}, "run_times": {"this_property": ["Our DFT code, r²SCAN single point with density of states, 2 runs (30 atoms, 5×5×5 k-mesh, 10×10×10 k-mesh for the density of states): 1.9 to 2.1 min each on 16 vCPUs (AMD EPYC).", "Of these, the runs added for the analysis of the shells (methods run: r²SCAN) used 34 vCPU-minutes.", "Of these, the runs added for the analysis of the band edges (methods run: r²SCAN) used 31 vCPU-minutes.", "A calculation may also rest on runs that weren't added for it."]}}